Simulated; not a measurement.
{"formula": "Mg2PtO4", "space_group": "Imma", "property": "orbital make-up of the electronic states", "method": {"name": "r²SCAN, with Löwdin's projections of the states", "program": "our DFT code", "known_error": "In our tests on 61 crystals, our DFT code and VASP agreed within 0.05 eV on a centre and 1 point on a share nine times in ten, but another choice of orbitals often changes a share by 10 to 60% of itself, and typically moves a centre by 0.1 eV, or by 0.3 for an early metal's d and 0.7 for a metal's p."}, "notes": ["Our DFT code projects the states on free atoms' orbitals, made orthogonal by Löwdin's method, and our own script averages over energy, so counts and shares are approximate.", "A shell's centre is the mean energy of the middle 80% of its filled states, over all its element's atoms, and its marks are the means around their 10% and 90% points. Its count includes its share of the bonds, so a formally empty shell has one too.", "What a shell has below the lowest energy that is counted, as in the 2s bands of N, O and F, is left out, so its count can be short.", "Energies are from the valence-band top, and states are counted down to −12 eV. A shell may have gaps between its marks, so its centre is a mean and needn't be a level. Weight in a distant band can pull a mark far out, and the centre too.", "The shares of the highest filled and the lowest empty state are means over any states that are degenerate with them. Those within 0.3 eV can differ, since a flatter band nearby can outweigh that state.", "The rest of the states lies in shells that aren't named, such as most elements' outer s, or in no orbital, as between the atoms. Most metals' empty p shells aren't projected on, so their neighbours' counts and shares take in part of that weight.", "These states are calculated without spin–orbit coupling, which would split Pt 5d.", "The remaining notes are on the crystal's structure and ground state.", "In our tests on compounds of Rh, Ir, Pd, Pt or Au with oxygen or a halogen, the gap in r²SCAN was typically 30 to 50% narrower than HSE06's, which may itself be too wide."], "caution": "The crystal's structure or ground state is in some doubt; see the notes after the results.", "structure": {"cell": {"a": 5.935, "b": 6.128, "c": 8.518}, "sites": [["Mg", "4c", 0.25, 0.25, 0.25], ["Mg", "4e", 0, 0.25, 0.6426], ["Pt", "4a", 0, 0, 0], ["O", "8h", 0, 0.0203, 0.238], ["O", "8i", 0.2254, 0.25, 0.0021]], "relaxed_in": "r²SCAN", "starting_structure": "a calculated one from the Materials Project"}, "values": {"filled_shells": {"Pt 5d": {"electrons_per_atom": 7.6, "centre_eV": -4.0, "lower_mark_eV": -7.0, "upper_mark_eV": -0.8}, "O 2p": {"electrons_per_atom": 5.2, "centre_eV": -3.66, "lower_mark_eV": -6.6, "upper_mark_eV": -1.3}}, "shares_within_0.3_eV_of_the_valence_band_top_percent": {"O 2p": 61, "Pt 5d": 37, "the rest": 2}, "shares_within_0.3_eV_of_the_conduction_band_bottom_percent": {"Pt 5d": 50, "O 2p": 33, "the rest": 17}, "shares_of_the_highest_filled_state_percent": {"O 2p": 61, "Pt 5d": 37, "the rest": 1}, "shares_of_the_lowest_empty_state_percent": {"Pt 5d": 51, "O 2p": 30, "the rest": 19}}, "ground_state": {"method": "r²SCAN", "program": "our DFT code", "energy_above_hull_meV_per_atom": 11, "magnetic_order": "none"}, "notes_on_the_results": {"notes": ["The remaining notes are on the crystal's structure and ground state.", "The crystal lies 11 meV per atom above another structure of this formula, one built by analogy with a form of Mg₂TiO₄, in space group C2."]}, "run_times": {"this_property": ["Our DFT code, r²SCAN single point with density of states (14 atoms, 5×5×5 k-mesh, 12×12×12 k-mesh for the density of states): 18 s on 16 vCPUs (AMD EPYC)."]}}